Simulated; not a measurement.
{"formula": "AgCu2SbS4", "space_group": "I-42m", "property": "shifts of the vibrations at Γ with pressure", "method": {"name": "harmonic modes at Γ, from force constants by perturbation theory in r²SCAN, in cells with 2% less and more volume, with the shape and atoms relaxed", "program": "The DFT code, with our own scripts for the modes and their slopes", "known_error": "In our only test on a metal, Sb, the slope was nearly twice the measured one, while in 14 insulators without moments, half of 62 measured slopes, all under 10 cm⁻¹ per GPa, were met within 0.4."}, "notes": ["A Grüneisen parameter is −d ln ν/d ln V, and a slope is that times the frequency over the bulk modulus, both at zero pressure and 0 K.", "Under 50 cm⁻¹ neither a Grüneisen parameter nor a slope counts as a value, since a small error in the forces can change them much.", "In our tests, two codes' Grüneisen parameters differed by up to 0.15 for lines above 170 cm⁻¹, and mostly by up to 0.4 for those from 90 to 150, and none under 90 was compared. For a line near 90 cm⁻¹ that pressure softens fast, they were −5.9 and −4.4.", "In our tests on 20 non-magnetic metals in r²SCAN, 1.5 times the k-points along each axis changed the highest line's Grüneisen parameter by 3% or less in 18, and by 10 and 14% in the other two.", "The k-points can move a metal's low modes far: in our tests a denser mesh raised one by half in one metal, and made a large imaginary one real in another.", "The values leave out spin–orbit coupling.", "The remaining notes are on the crystal's structure and ground state.", "r²SCAN puts Cu's and Ag's filled d levels too high, so such a compound's gap is typically 0.6 to 1.1 eV too narrow, and can close."], "caution": "Some of these results are doubtful; see the notes after them.", "values": {"highest_mode_slope_cm-1_per_GPa": 7.1, "highest_mode_gruneisen_parameter": 1.5, "least_gruneisen_parameter_of_modes_from_50_cm-1": 0.0, "modes": [{"frequency_cm-1": 41, "symmetry": "E", "allowed_in": "Raman and infrared", "gruneisen_parameter": null, "slope_cm-1_per_GPa": null, "kinetic_energy_and_motion": "Ag 52%, Cu 33%, S 15%"}, {"frequency_cm-1": 68, "symmetry": "B2", "allowed_in": "Raman and infrared", "gruneisen_parameter": 1.4, "slope_cm-1_per_GPa": 1.3, "kinetic_energy_and_motion": "Ag 68%, Sb 22%"}, {"frequency_cm-1": 72, "symmetry": "B1", "allowed_in": "Raman", "gruneisen_parameter": 0.0, "slope_cm-1_per_GPa": 0.0, "kinetic_energy_and_motion": "Cu 91%"}, {"frequency_cm-1": 87, "symmetry": "E", "allowed_in": "Raman and infrared", "gruneisen_parameter": 0.0, "slope_cm-1_per_GPa": -0.1, "kinetic_energy_and_motion": "Cu 45%, Sb 39%"}, {"frequency_cm-1": 130, "symmetry": "E", "allowed_in": "Raman and infrared", "gruneisen_parameter": 2.5, "slope_cm-1_per_GPa": 4.6, "kinetic_energy_and_motion": "Cu 64%, Ag 17%"}, {"frequency_cm-1": 140, "symmetry": "B2", "allowed_in": "Raman and infrared", "gruneisen_parameter": 1.8, "slope_cm-1_per_GPa": 3.6, "kinetic_energy_and_motion": "Cu 68%, Sb 22%"}, {"frequency_cm-1": 216, "symmetry": "E", "allowed_in": "Raman and infrared", "gruneisen_parameter": 2.61, "slope_cm-1_per_GPa": 8.1, "kinetic_energy_and_motion": "S 76%, Cu 17%; stretches Cu–S"}, {"frequency_cm-1": 218, "symmetry": "B2", "allowed_in": "Raman and infrared", "gruneisen_parameter": 1.68, "slope_cm-1_per_GPa": 5.3, "kinetic_energy_and_motion": "S 80%"}, {"frequency_cm-1": 244, "symmetry": "E", "allowed_in": "Raman and infrared", "gruneisen_parameter": 2.56, "slope_cm-1_per_GPa": 8.9, "kinetic_energy_and_motion": "S 82%; stretches Cu–S"}, {"frequency_cm-1": 254, "symmetry": "A1", "allowed_in": "Raman", "gruneisen_parameter": 1.56, "slope_cm-1_per_GPa": 5.7, "kinetic_energy_and_motion": "S 100%"}, {"frequency_cm-1": 270, "symmetry": "A2", "allowed_in": "neither Raman nor infrared", "gruneisen_parameter": 1.93, "slope_cm-1_per_GPa": 7.5, "kinetic_energy_and_motion": "S 100%; stretches Cu–S"}, {"frequency_cm-1": 276, "symmetry": "B1", "allowed_in": "Raman", "gruneisen_parameter": 2.02, "slope_cm-1_per_GPa": 8.0, "kinetic_energy_and_motion": "S 91%; stretches Cu–S"}, {"frequency_cm-1": 299, "symmetry": "A1", "allowed_in": "Raman", "gruneisen_parameter": 1.39, "slope_cm-1_per_GPa": 5.9, "kinetic_energy_and_motion": "S 100%; stretches Sb–S"}, {"frequency_cm-1": 320, "symmetry": "E", "allowed_in": "Raman and infrared", "gruneisen_parameter": 1.45, "slope_cm-1_per_GPa": 6.6, "kinetic_energy_and_motion": "S 80%, Sb 20%; stretches Sb–S"}, {"frequency_cm-1": 328, "symmetry": "B2", "allowed_in": "Raman and infrared", "gruneisen_parameter": 1.5, "slope_cm-1_per_GPa": 7.1, "kinetic_energy_and_motion": "S 80%, Sb 20%; stretches Sb–S"}], "bulk_modulus_GPa": 70, "percent_change_of_axes_for_1_percent_of_volume": {"a": 0.33, "c": 0.34}}, "structure": {"cell": {"a": 5.579, "c": 10.71}, "sites": [["Ag", "2a", 0, 0, 0], ["Cu", "4d", 0, 0.5, 0.25], ["Sb", "2b", 0, 0, 0.5], ["S", "8i", 0.2402, 0.2402, 0.3603]], "relaxed_in": "r²SCAN", "starting_structure": "a calculated one from the Alexandria database"}, "ground_state": {"method": "r²SCAN", "program": "dft", "energy_above_hull_meV_per_atom": 18, "magnetic_order": "none"}, "notes_on_the_results": {"notes": ["If it's really a metal, free electrons largely hide the infrared lines.", "A separate calculation of its harmonic spectrum, by frozen waves, found no imaginary mode at its own wavevectors."]}, "run_times": {"this_property": ["r²SCAN relaxation in a fixed cell, 5 runs (8 atoms, 600 k-points): from 8 s (1 step) to 15 s (2 steps) on 16 vCPUs (AMD EPYC), summing to 60 s.", "r²SCAN DFPT Γ-point phonons with their ground state, 3 runs (8 atoms, 600 k-points): 13 to 14 min each on 16 vCPUs (AMD EPYC), summing to 41 min.", "Together these used 11 vCPU-hours."]}}